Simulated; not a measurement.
{"formula": "Ba2CoO4", "space_group": "Pnma", "property": "relaxed structure and formation energy", "method": {"name": "r²SCAN+U (U = 2.3 eV on Co)", "program": "dft", "known_error": "On oxides and halides with a U in our tests, it missed measured formation enthalpies by 0.03 eV per atom and volumes by 1% on average. Its competing phases and elements may have used any of our builds. Put on one zero, their energies agreed within 0.13 meV per atom in nine of ten, but about one magnetic run in fifty ended in another state."}, "notes": ["A learned potential took the relaxation's first steps, and DFT finished it. No distortion of lower symmetry was looked for, except any that an order of spins or orbitals brings, so the crystal may be unstable against one.", "The hull is built from a list of measured and predicted phases of these elements, in the same method. Most of those were relaxed by a learned potential and then loosely by DFT, which in a few left the potential's cell as it was.", "The energies of the metals with a U, and of O₂, F₂ and Cl₂, each have a shift that is fitted to measured formation enthalpies.", "A label such as Ba1 counts that element's sites, in the structure's order.", "The formation energy is relative to bcc Ba, Co's fitted energy and O₂'s fitted energy.", "Its gap is called direct or indirect in the zone of the magnetic cell, which is twice as large as the crystal's primitive cell and folds its bands.", "In our tests on oxides, the gap in r²SCAN with a U missed measured ones by 0.5 eV on average, and was about as often too wide as too narrow.", "r²SCAN+U can choose the wrong magnetic order, or give one to a crystal that really has none."], "structure": {"cell": {"a": 7.633, "b": 5.878, "c": 10.494}, "sites": [["Ba", "4c", 0.0111, 0.25, 0.1905], ["Ba", "4c", 0.3514, 0.25, 0.9223], ["Co", "4c", 0.2761, 0.25, 0.5775], ["O", "4c", 0.0089, 0.25, 0.9162], ["O", "4c", 0.1912, 0.25, 0.4166], ["O", "8d", 0.1838, 0.0015, 0.6483]], "relaxed_in": "r²SCAN+U (U = 2.3 eV on Co)", "before_relaxation": {"source": "a calculated one from the Materials Project", "space_group": "Pnma", "cell": {"a": 7.68, "b": 5.887, "c": 10.508}, "sites": [["Ba", "4c", 0.0111, 0.25, 0.1887], ["Ba", "4c", 0.3525, 0.25, 0.9209], ["Co", "4c", 0.275, 0.25, 0.578], ["O", "4c", 0.0066, 0.25, 0.9154], ["O", "4c", 0.1895, 0.25, 0.4172], ["O", "8d", 0.1837, 0.0023, 0.6494]]}}, "values": {"formation_energy_eV_per_atom": -2.258, "energy_above_hull_meV_per_atom": 0, "band_gap_eV": 1.88, "gap_is_direct": true, "least_direct_gap_eV": 1.88, "density_g_per_cm3": 5.61, "volume_Å3_per_atom": 16.81, "magnetic_order": "antiferromagnetic", "kind_of_order_is_decided_in_this_method": true, "net_moment_μB_per_formula_unit": 0.0, "dimensions_of_bonding": 3, "is_polar": false, "nearest_neighbours_Å": {"Co–O": 1.78, "Ba–O": 2.62}, "neighbours": {"Ba1": "9 O at 2.69 to 3.15 Å", "Ba2": "10 O (8 at 2.62 to 3.10 and 2 at 3.47 Å) and 1 Co at 3.24 Å [1 more O at 3.75 Å]", "Co": "4 O (3 at 1.78 and 1 at 1.81 Å) [CoO₄ tetrahedron, angles 104 to 113°]", "O1": "1 Co at 1.78 Å and 4 Ba (1 at 2.62, 1 at 2.88 and 2 at 3.15 Å)", "O2": "1 Co at 1.81 Å and 5 Ba at 2.69 to 3.10 Å", "O3": "1 Co at 1.78 Å and 5 Ba (4 at 2.69 to 3.02 and 1 at 3.47 Å)"}, "shortest_distances_of_other_pairs_Å": {"Ba–Ba": 3.83}, "lowest_mixture_of_other_formulas": [{"formula": "Ba3CoO5", "space_group": "I4/mcm", "share_of_atoms": 0.643, "formation_energy_eV_per_atom": -2.399, "structure_is_from": "the Materials Project"}, {"formula": "BaCoO3", "space_group": "P6_3/mmc", "share_of_atoms": 0.357, "formation_energy_eV_per_atom": -1.956, "structure_is_from": "the Materials Project"}], "energy_above_that_mixture_meV_per_atom": -18}, "measured": ["Measured: volume 16.52 Å³/atom (diffraction)."], "notes_on_the_results": {"notes": ["Through its 9 O, Ba1 shares faces with 8 Ba, edges with 2 Ba and 3 Co, and corners with 5 Ba and 3 Co. Through its 10 O, Ba2 shares faces with 8 Ba and 1 Co, edges with 2 Ba and 3 Co, and corners with 9 Ba and 1 Co. Through its 4 O, Co shares a face with 1 Ba, edges with 6 Ba, and corners with 4 Ba.", "Another structure of this formula, one from the Materials Project in space group P2_1/c, lies 1 meV per atom below the crystal, which counts as a tie, and has nearly the same volume.", "The relaxed crystal is itself among the listed phases, one from the Materials Project, and the Materials Project or the COD lists a sample in its space group.", "Occupations of the d shells' natural orbitals, out of 1 for each spin, with U = 2.3 eV on Co: Co, majority 1.00 × 2, 0.99 × 3 and minority 0.45 × 2, 0.42, 0.33, 0.31."]}, "run_times": {"relaxation_and_ground_state": ["The learned potential PET-OMat, first guess at the structure, which DFT may not use (28 atoms): 9 s on 4 vCPUs (AMD EPYC).", "r²SCAN+U single point, 7 runs (28 atoms, 24 k-points): from 18 s (light settings) to 43 s (spin-polarised) on 4 vCPUs (AMD EPYC), summing to 3.5 min.", "r²SCAN+U single point, 11 runs (spin-polarised): from 9 s (28 atoms, 24 k-points, light settings) to 43 s (56 atoms, 48 k-points) on 16 vCPUs (AMD EPYC), summing to 3.7 min.", "r²SCAN+U relaxation (28 atoms, 24 k-points, spin-polarised, 5 steps): 18 s on 16 vCPUs (AMD EPYC).", "r²SCAN+U single point with band energies, 3 runs (56 atoms, 48 k-points, spin-polarised): from 59 s (bands at 13 k-points) to 2.0 min (bands at 60 k-points) on 16 vCPUs (AMD EPYC), summing to 4.5 min.", "Together these used 2.5 vCPU-hours."]}}